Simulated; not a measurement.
{"formula": "P2S7", "space_group": "P-1", "property": "band gap", "method": {"name": "HSE06, without phonons or spin–orbit coupling, but for the values that name the coupling", "program": "dft", "known_error": "In our tests on 150 semiconductors to which it gave 1 to 4 eV, HSE06 missed the measured gap by 0.3 eV on average, and was up to about 1 eV too narrow in ionic ones."}, "notes": ["Coordinates of k are in the reciprocal axes of the conventional cell."], "values": {"band_gap_eV": 2.73, "gap_type": "indirect", "valence_top_at": "zone-boundary point k = (0, 0, 0.5)", "conduction_bottom_at": "zone-boundary point k = (0.5, 0, −0.5)", "least_direct_gap_eV": 2.83, "least_direct_gap_at": "zone-boundary point k = (0.5, 0, −0.5)", "band_gap_with_spin_orbit_eV": 2.73}, "structure": {"cell": {"a": 6.018, "b": 6.497, "c": 11.102, "alpha": 82.86, "beta": 89.82, "gamma": 85.2}, "sites": [["P", "2i", 0.0546, 0.1703, 0.0644], ["P", "2i", 0.3698, 0.198, 0.5056], ["S", "2i", 0.1567, 0.8474, 0.087], ["S", "2i", 0.1489, 0.7716, 0.7863], ["S", "2i", 0.2426, 0.2507, 0.6774], ["S", "2i", 0.2836, 0.3618, 0.0487], ["S", "2i", 0.2728, 0.4318, 0.3891], ["S", "2i", 0.2834, 0.9, 0.472], ["S", "2i", 0.3747, 0.9915, 0.7872]], "relaxed_in": "r²SCAN+rVV10", "starting_structure": "a calculated one from the Materials Project"}, "ground_state": {"method": "r²SCAN+rVV10", "program": "dft", "energy_above_hull_meV_per_atom": 0, "band_gap_eV": 2.03, "magnetic_order": "none"}, "notes_on_the_results": {"notes": ["Spin–orbit coupling doesn't change the gap in r²SCAN on this structure, and so is taken not to change HSE06's."]}, "run_times": {"this_property": ["HSE06 single point with band energies (18 atoms, 24 k-points, bands at 4 k-points): 16 s on 32 vCPUs (AMD EPYC).", "r²SCAN single point (18 atoms, 24 k-points): 8 s on 4 vCPUs (AMD EPYC).", "r²SCAN single point (18 atoms, 100 k-points): 7 s on 16 vCPUs (AMD EPYC).", "r²SCAN single point with band energies, 3 runs (18 atoms, 24 k-points): from 5 s (bands at 15 k-points) to 11 s (bands at 131 k-points) on 16 vCPUs (AMD EPYC), summing to 22 s.", "r²SCAN+SOC single point with band energies (18 atoms, 24 k-points, with a search for the band edges over many further k-points): 14 s on 16 vCPUs (AMD EPYC).", "Together these used 21 vCPU-minutes.", "Of these, the runs added for a study of the band edges with spin–orbit coupling (methods run: r²SCAN, r²SCAN+SOC) used 12 vCPU-minutes.", "A calculation may also rest on runs that weren't added for it."]}}